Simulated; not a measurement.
{"title": "SF₄ breaking the last Si–O back bond of (*O)SiF₃, on α-quartz SiO₂(0001) with 9.7 geminal silanols per nm² (after 1 HF)", "sort": "cleavage of the last back bond", "process": "chemical etching, by neutral molecules or atoms in a vacuum, with no ions, light or solvent", "equation": "(*O)SiF₃ + SF₄(g) → *OSF₃ + SiF₄(g)", "notation": "A star marks an atom that is bound to the rest of the solid, a dot a dangling bond, and (g) one molecule or atom in the gas.", "surface": "α-quartz SiO₂(0001) with 9.7 geminal silanols per nm². On the reacting Si atom, F and F took the place of OH and OH. The surface had already been through (*O)₂SiF₂ + HF(g) → (*O)SiF₃ + *OH. Each earlier step gave the lowest such product that a search found, whatever its barrier.", "molecules": ["SF₄, sulfur tetrafluoride"], "series": [{"series": "A molecule breaks one of a surface atom's bonds (the proton's relay: none; the surface: α-quartz SiO₂(0001) with 9.7 geminal silanols per nm²; the site: 1; the bond: to *O (a back bond); the atom's end groups: F₃; the atom's bonds to the solid: 1; the earlier steps: 1 × HF)", "what_changes": "the etchant", "here": "SF₄"}, {"series": "A molecule breaks one of a surface atom's bonds (the etchant: SF₄; the proton's relay: none; the surface: α-quartz SiO₂(0001) with 9.7 geminal silanols per nm²; the site: 1; the atom's end groups at first: F₂; the kind of bond: one to the solid; the earlier steps' gas: HF)", "what_changes": "the number of earlier steps on that atom", "here": "1, (*O)SiF₃, bond to *O (a back bond)"}], "method": {"slab": "The slab was cut from the bulk crystal, with five planes of Si. Its lowest layers are held at the bulk's places, and their cut bonds are capped with OH. Its top was annealed with the learned potential PET-MAD-S 1.6, and r²SCAN+rVV10 then chose among several forms. For this record DFT relaxed all but the 56 held atoms of the slab's 147 (Si₃₅H₂₇O₈₂F₃), in a periodic cell of 12.88 by 12.88 Å at 120° (1.44 nm²) that is 27.5 Å high. The cell's sides and the held atoms' places were set beforehand, with our DFT code, another plane-wave PAW code.", "dft": "Plane-wave PAW DFT in VASP 6.6.1, with a cutoff of 500 eV, the Γ point alone, Gaussian smearing of 0.01 eV and a dipole correction. Each gas is one molecule in a box, at the same cutoff. The PAW datasets are VASP's F_GW_new, H_GW, O_GW_new, S_h and Si, whose projectors are applied in real space on slabs. Structures were converged on r²SCAN+rVV10's own forces, to 0.03 eV/Å unless a doubt says otherwise, by our optimiser, in which a learned potential only chooses the next point. Each energy is then a single point from a fresh start, with its total moment held at a whole number. Where a closed shell on a slab had orbitals that polarise easily, or a narrow gap, a start with opposed moments was tried too, and a triplet if that won, if the gap was narrow or, in r²SCAN+rVV10, if one atom had filled and empty levels close together. A molecule with a small gap was tried at other total moments. Other methods began from r²SCAN+rVV10's moments, and on a slab kept an open shell's total. The lowest state is given, and that search can miss a lower one. The values in HSE06-D3(BJ), rev-vdW-DF2 and RPBE are such single points on r²SCAN+rVV10's structures, and not those methods' own minima or saddles. RPBE has no dispersion term, so can put a state that dispersion binds, as it does a large adsorbed molecule, far too high. Short launches in RPBE start each run, seed its spins, and print the charges of r²SCAN+rVV10's orbitals, which they then hold still. Their energies and forces, of which VASP can warn, aren't used. HSE06's exact exchange is on VASP's coarser grid (PRECFOCK = Fast), which by an estimate puts about 1% of such cases off by 0.02 to 0.05 eV, or over 10% of a small value.", "search": "Paths were searched with the potential PET-MAD (PET-MAD-S 1.6, learned from r²SCAN without spin), with D3(BJ) added. From 2 choices of reacting atoms it relaxed 327 poses with the bonds half made, tried to climb from 50 of them to saddles, and drove the bonds from 30 other starts, and found 29 paths, repeats included. 5 of the lowest paths were then tried in DFT. The record gives one that runs downhill from the gas if there is one, and otherwise the lowest, preferring those without side reactions. Each saddle has a negative curvature in DFT, and was followed down on both sides. A lower path, or another reaction altogether, may exist. Any barrier between the gas and the path's start wasn't searched for in DFT. Beside those counts, a second search from 40 new starts, with another learned potential, offered DFT two further paths. The path that is given came from it. The lowest product was also sought by a second search, from new starts.", "clusters": "A value “on a cluster” is the slab's in HSE06-D3(BJ), plus the named method's less HSE06-D3(BJ)'s on H7F7O2SSi3, which is cut from each structure around the reacting atoms, with H on its 6 cut bonds. A gas is its own cluster. Those runs are PySCF's, all-electron and scalar-relativistic (X2C), with density fitting and no counterpoise correction. The functionals are in x2c-TZVPPall with added diffuse functions, and the VV10 and rVV10 terms are evaluated on densities that were converged without them. Whatever the cluster leaves out, such as most of a molecule's binding by dispersion, stays the hybrid's. As a test of the cut, the change from r²SCAN+rVV10 to HSE06-D3(BJ) in the barrier differs by 0.03 eV between cluster and slab, or 2% of that value. In six steps of deposition, ωB97M-V's values on a cluster lay a mean 0.07 eV (6%) from its values on the whole slab in our DFT code, mostly binding more, and 0.19 eV (25%) for one adsorption.", "zero_point_terms": "They are harmonic, from the vibrations of 11 atoms at and around the reacting bonds, with all the others held. DFT's are from central differences of 0.03 Å, which soften the turning of an X–H, so that a free H₂'s or HF's reads up to about 200i cm⁻¹. "}, "known_errors": ["Where 17 saddles from the same search were set against experiments, mostly for small molecules on silicon and metals, r²SCAN+rVV10's energy from the gas was off by 0.38 eV on average (70% of their mean size), and too low in 16. Against seven measured activation energies of eliminations from silanes, halodisilanes and germanes in the gas, r²SCAN+rVV10 with zero-point terms was off by 0.18 eV on average (8%), and missed our mark on the changes between like reactions (0.28 eV off, or about 100% of their mean size). On those molecules ωB97M-V (7%) and CCSD(T) (5%) met our marks. The highest step of one atom's removal didn't predict the measured activation energies of eight whole etches of Si and SiO₂, and missed our mark. Three of those, all by halogens or their atoms, had a stage for which no path to a stable product was found, and the other five were off by 0.8 eV on average (about 80%). These checks, and any counts of repeated searches, are from calculations in our DFT code, another code. The quickest 26 of 28 steps that were searched afresh in both codes had the same sort of outcome, though in one a search found only a part of the path. Their r²SCAN+rVV10 barriers and other energies differed by a mean 0.018 eV (under 2%), and by at most 0.05 eV but for two reaction energies (0.13 and 0.28 eV), whose searches probably found different products. The other 2 weren't compared.", "In a random 44 steps with a whole barrier, a harder search from another seed moved that by a mean 0.04 eV (3%), and lowered no highest saddle by over 0.05 eV, but in two it found only a barrier 0.3 or 0.5 eV (5 or 48%) higher. Of eight with a partial or stray path, it lowered one by 1.05 eV (75% of those barriers' mean). Of 11 with no barrier, it gave a saddle in one. ", "Energies are electronic ones, extrapolated to no smearing, with no zero-point, thermal or entropy terms and no spin–orbit coupling. They hold for this slab and coverage, and the slab's size wasn't varied for this case.", "A surface that earlier steps prepared may not be in its lowest form. "], "doubts": ["Some of these results are doubtful; see the notes after them."], "reacting_bonds": {"mechanism_searched": "The reacting Si atom gains F, and the O atom from which it parts gains SF₃.", "site_and_mechanism": "directly", "bonds_to_form": ["Si85–F149", "O78–S148"], "bonds_to_break": ["F149–S148", "Si85–O78"]}, "outcome": "Two saddles were found on the path.", "values": [{"quantity": "barrier", "definition": "The energy of saddle 2 less that of intermediate 1. It's the path's largest rise from a minimum to a later saddle. Each method takes its own largest such value, among the sound states that it calculated, so in HSE06-D3(BJ) and RPBE it's from the adsorbed complex to saddle 2.", "eV": {"r²SCAN+rVV10": 1.52, "HSE06-D3(BJ)": 1.67, "rev-vdW-DF2": 1.39, "RPBE": 1.78, "ωB97M-V on a cluster": 1.81}, "agreement": "The slab's 3 methods with dispersion span 0.28 eV, or 18% of r²SCAN+rVV10's value.", "zero_point_term_to_add_eV": {"r²SCAN+rVV10": -0.02}}, {"quantity": "saddle's energy from the gas", "definition": "The energy of saddle 2 less that of the reactants apart. It's negative where the saddle lies below the gas's level.", "eV": {"r²SCAN+rVV10": 1.11, "HSE06-D3(BJ)": 1.43, "rev-vdW-DF2": 1.12, "RPBE": 2.03, "ωB97M-V on a cluster": 1.49}, "agreement": "The slab's 3 methods with dispersion agree on the sign, and span 0.32 eV, or 29% of r²SCAN+rVV10's value. RPBE, without dispersion, has the same sign as r²SCAN+rVV10.", "zero_point_term_to_add_eV": {"r²SCAN+rVV10": 0.02}}, {"quantity": "reverse barrier", "definition": "The energy of saddle 1 less that of intermediate 1. It's the largest such rise on the way back from the path's end. Each method takes its own largest such value, among the sound states that it calculated, so in RPBE it's from the path's end to saddle 2.", "eV": {"r²SCAN+rVV10": 1.05, "HSE06-D3(BJ)": 1.11, "rev-vdW-DF2": 1.01, "RPBE": 1.19, "ωB97M-V on a cluster": 1.14}, "agreement": "The slab's 3 methods with dispersion span 0.10 eV, or 10% of r²SCAN+rVV10's value.", "zero_point_term_to_add_eV": {"r²SCAN+rVV10": -0.02}}, {"quantity": "largest rise", "definition": "Each method's own largest rise from one state to a later one, between the reactants and the products, among the states that it calculated. In r²SCAN+rVV10 it's from intermediate 1 to saddle 2.", "eV": {"r²SCAN+rVV10": 1.52, "HSE06-D3(BJ)": 1.67, "rev-vdW-DF2": 1.39, "RPBE": 2.03, "ωB97M-V on a cluster": 1.81}, "agreement": "The slab's 3 methods with dispersion span 0.28 eV, or 18% of r²SCAN+rVV10's value.", "zero_point_term_to_add_eV": {"r²SCAN+rVV10": -0.02}}, {"quantity": "adsorption energy", "definition": "The energy of the adsorbed complex less that of the reactants apart. It's negative where the gas binds, before it reacts. Only places near the reacting sites were searched.", "eV": {"r²SCAN+rVV10": -0.36, "HSE06-D3(BJ)": -0.25, "rev-vdW-DF2": -0.27, "RPBE": 0.25, "ωB97M-V on a cluster": -0.26}, "agreement": "The slab's 3 methods with dispersion agree on the sign, and span 0.11 eV, or 31% of r²SCAN+rVV10's value. RPBE, without dispersion, has the opposite sign to r²SCAN+rVV10.", "zero_point_term_to_add_eV": {"r²SCAN+rVV10": 0.02}}, {"quantity": "reaction energy", "definition": "The energy of the products apart less that of the reactants apart. It's negative where the step releases energy. The surface after was relaxed from this path's end, and may not be in its lowest form.", "eV": {"r²SCAN+rVV10": 0.48, "HSE06-D3(BJ)": 0.5, "rev-vdW-DF2": 0.41, "RPBE": 0.22, "ωB97M-V on a cluster": 0.58}, "agreement": "The slab's 3 methods with dispersion agree on the sign, and span 0.09 eV, or 19% of r²SCAN+rVV10's value. RPBE, without dispersion, has the same sign as r²SCAN+rVV10.", "zero_point_term_to_add_eV": {"r²SCAN+rVV10": 0.0}}, {"quantity": "reaction energy to the lowest product found", "definition": "The same equation's energy, to the lowest product of a separate search over sites and conformers, which a learned potential proposed and DFT relaxed. No path to that product was calculated. This case's series take this value. Its route or site: directly. In it O78 is bonded to S148 and Si66; S148 is bonded to O78, F150, F152 and F151.", "eV": {"r²SCAN+rVV10": -0.13, "HSE06-D3(BJ)": -0.06, "rev-vdW-DF2": -0.18, "RPBE": -0.07}, "agreement": "The slab's 3 methods with dispersion agree on the sign, and span 0.12 eV, or 92% of r²SCAN+rVV10's value. RPBE, without dispersion, has the same sign as r²SCAN+rVV10."}, {"quantity": "reaction energy before anything leaves", "definition": "The energy of the path's end less that of the reactants apart.", "eV": {"r²SCAN+rVV10": 0.29, "HSE06-D3(BJ)": 0.51, "rev-vdW-DF2": 0.32, "RPBE": 0.84, "ωB97M-V on a cluster": 0.56}, "agreement": "The slab's 3 methods with dispersion agree on the sign, and span 0.22 eV, or 76% of r²SCAN+rVV10's value. RPBE, without dispersion, has the same sign as r²SCAN+rVV10.", "zero_point_term_to_add_eV": {"r²SCAN+rVV10": 0.01}}, {"quantity": "desorption energy of what leaves", "definition": "The energy of the products apart less that of the path's end. It includes the surface's relaxation afterwards, and no barrier to it was searched for. In r²SCAN+rVV10 its surface after the step lies 0.61 eV above the lowest product found, so a better way to the gas may need up to that much less.", "eV": {"r²SCAN+rVV10": 0.19, "HSE06-D3(BJ)": -0.01, "rev-vdW-DF2": 0.09, "RPBE": -0.62, "ωB97M-V on a cluster": 0.02}, "agreement": "The slab's 3 methods with dispersion lie on both sides of zero, and span 0.20 eV, or 105% of r²SCAN+rVV10's value. RPBE, without dispersion, has the opposite sign to r²SCAN+rVV10.", "zero_point_term_to_add_eV": {"r²SCAN+rVV10": -0.02}}], "rate_constants": {"about": "log₁₀ of rates in s⁻¹ over one saddle at one site, by harmonic transition-state theory. Each takes its method's energies, and r²SCAN+rVV10's quantum vibrations of the atoms that the zero-point terms cover, with those under 50 cm⁻¹ raised to that. The spread is that of the methods with dispersion. It isn't the whole error, since tunnelling, other paths, anharmonic motion and the other atoms' entropy are left out. None is given where a barrier is too low for the theory, or from a molecule that the method binds by under 3kT. They haven't been checked against measurements, and aren't rates of growth or etching.", "tables": [{"of": "From the gas over saddle 2. It's for a free site and an ideal gas at 1 Torr, and holds while adsorbed molecules mostly desorb again. None is given where they would mostly fill the site.", "rates": [{"celsius": 25, "log10_per_second": {"r²SCAN+rVV10": -19.3, "HSE06-D3(BJ)": -24.6, "rev-vdW-DF2": -19.5, "RPBE": -34.9, "ωB97M-V on a cluster": -25.7}, "spread_in_decades": 6.4}, {"celsius": 250, "log10_per_second": {"r²SCAN+rVV10": -10.8, "HSE06-D3(BJ)": -13.8, "rev-vdW-DF2": -10.9, "RPBE": -19.7, "ωB97M-V on a cluster": -14.4}, "spread_in_decades": 3.6}, {"celsius": 600, "log10_per_second": {"r²SCAN+rVV10": -6.0, "HSE06-D3(BJ)": -7.9, "rev-vdW-DF2": -6.1, "RPBE": -11.4, "ωB97M-V on a cluster": -8.3}, "spread_in_decades": 2.3}]}, {"of": "From intermediate 1 over saddle 2. In HSE06-D3(BJ) another of the path's rises is larger, so there the step can be slower than this.", "rates": [{"celsius": 25, "log10_per_second": {"r²SCAN+rVV10": -12.4, "HSE06-D3(BJ)": -13.9, "rev-vdW-DF2": -10.2, "RPBE": null, "ωB97M-V on a cluster": -17.2}, "spread_in_decades": 7.0}, {"celsius": 250, "log10_per_second": {"r²SCAN+rVV10": -1.3, "HSE06-D3(BJ)": -2.2, "rev-vdW-DF2": 0.0, "RPBE": null, "ωB97M-V on a cluster": -4.0}, "spread_in_decades": 4.0}, {"celsius": 600, "log10_per_second": {"r²SCAN+rVV10": 4.6, "HSE06-D3(BJ)": null, "rev-vdW-DF2": 5.3, "RPBE": null, "ωB97M-V on a cluster": 2.9}}]}, {"of": "Backwards from intermediate 1 over saddle 1. The molecule can desorb instead, so this doesn't rank gases by how readily they react.", "rates": [{"celsius": 25, "log10_per_second": {"r²SCAN+rVV10": -4.7, "HSE06-D3(BJ)": -5.8, "rev-vdW-DF2": -4.1, "RPBE": null, "ωB97M-V on a cluster": -6.3}, "spread_in_decades": 2.2}, {"celsius": 250, "log10_per_second": {"r²SCAN+rVV10": 2.9, "HSE06-D3(BJ)": 2.2, "rev-vdW-DF2": 3.2, "RPBE": null, "ωB97M-V on a cluster": 2.0}, "spread_in_decades": 1.2}, {"celsius": 600, "log10_per_second": {"r²SCAN+rVV10": 6.9, "HSE06-D3(BJ)": 6.5, "rev-vdW-DF2": 7.1, "RPBE": null, "ωB97M-V on a cluster": 6.4}, "spread_in_decades": 0.7}]}]}, "notes": ["The first search's path had its top at +1.21 eV from the reactants apart in r²SCAN+rVV10, and a saddle at which none of the step's bonds was clearly changing. So the search was repeated from another seed. This record gives the second path. The first's reaction energy is +0.80 eV."], "states": {"about": "All of these are r²SCAN+rVV10's, unless a key names another method. An atom's number is its place in the cell, and a bonded neighbour is any atom within about 1.3 times the sum of the covalent radii, which at a saddle can be a mere contact. Energies count from the surface before the step, with any arriving gas far away. An imaginary wavenumber is from DFT's curvature along a direction that the optimiser's model gave, so its size is roughly a lower limit. A slab's gap and edges are those of the whole thin slab at its k-points, surface states and underside included, so they aren't the material's own. Where a molecule has no bound empty level, its LUMO is a state of its box. The dipole is the whole cell's, and is positive where its positive end is on top. Bader's charges are from VASP's smooth valence density, in basins that critic2 found, and in tests lay up to 0.23 e from those of our DFT code (about 6% of Si's, and 10% of H's). ", "in_order": [{"state": "the surface before the step", "is": "a minimum", "lengths_Å": {"Si85–O78": 1.58}, "bonded_neighbours_Å": {"O78": "Si85 1.58, Si66 1.62", "Si85": "F145 1.57, F146 1.58, F144 1.60, O78 1.58"}, "bader_charges_e": {"O78": -1.63, "Si85": 3.28}, "gap_eV": {"r²SCAN+rVV10": 6.26, "HSE06-D3(BJ)": 7.45}, "band_edges_from_the_vacuum_eV": {"r²SCAN+rVV10": {"highest_filled": -8.18, "lowest_empty": -1.93}, "HSE06-D3(BJ)": {"highest_filled": -9.12, "lowest_empty": -1.67}}, "dipole_e_Å": -0.07, "angles_deg": {"Si85–O78–Si66": 161}}, {"state": "the arriving gas", "is": "a molecule of SF₄", "lengths_Å": {"F149–S148": 1.56}, "bonded_neighbours_Å": {"S148": "F149 1.56, F150 1.56, F151 1.67, F152 1.67", "F149": "S148 1.56"}, "bader_charges_e": {"S148": 2.6, "F149": -0.65}, "homo_lumo_gap_eV": {"r²SCAN+rVV10": 5.7, "HSE06-D3(BJ)": 7.05}}, {"state": "the adsorbed complex", "is": "a minimum off the path, the lowest that was found with the gas whole, which may lie at another site", "energy_eV": -0.36, "lengths_Å": {"F149–S148": 1.55, "F151–H138": 1.9, "S148–F144": 2.88}, "bonded_neighbours_Å": {"H138": "O132 0.97", "F144": "Si85 1.62", "S148": "F150 1.55, F149 1.55, F152 1.65, F151 1.73", "F149": "S148 1.55", "F151": "S148 1.73"}, "bader_charges_e": {"H138": 0.7, "F144": -0.84, "S148": 2.59, "F149": -0.65, "F151": -0.65, "sum over the atoms from the gas": 0.0}, "gap_eV": {"r²SCAN+rVV10": 5.2, "HSE06-D3(BJ)": 6.63}, "dipole_e_Å": -0.13}, {"state": "the path's start", "is": "a minimum", "energy_eV": -0.25, "lengths_Å": {"Si85–F149": 3.53, "O78–S148": 5.28, "F149–S148": 1.69, "Si85–O78": 1.59}}, {"state": "saddle 1", "is": "a saddle", "energy_eV": 0.63, "lengths_Å": {"Si85–F149": 1.69, "O78–S148": 3.48, "F149–S148": 2.35, "Si85–O78": 1.7}, "angles_deg": {"S148–F149–Si85": 117, "O78–Si85–F149": 87, "F149–S148–O78": 42, "Si85–O78–S148": 75}, "bonded_neighbours_Å": {"O78": "Si66 1.59, Si85 1.70", "Si85": "F145 1.61, F144 1.63, F146 1.64, F149 1.69, O78 1.70", "S148": "F152 1.55, F151 1.55, F150 1.55", "F149": "Si85 1.69"}, "bader_charges_e": {"O78": -1.62, "Si85": 3.3, "S148": 2.65, "F149": -0.82}, "gap_eV": {"r²SCAN+rVV10": 4.5, "HSE06-D3(BJ)": 5.82}, "dipole_e_Å": 0.29}, {"state": "intermediate 1", "is": "a minimum", "energy_eV": -0.41, "lengths_Å": {"Si85–F149": 1.63, "O78–S148": 4.05, "F149–S148": 2.67, "Si85–O78": 1.64}, "bonded_neighbours_Å": {"O78": "Si66 1.61, Si85 1.64", "Si85": "F144 1.62, F149 1.63, F145 1.68, F146 1.71, O78 1.64", "S148": "F150 1.54, F152 1.55, F151 1.56", "F149": "Si85 1.63"}, "bader_charges_e": {"O78": -1.62, "Si85": 3.31, "S148": 2.64, "F149": -0.84}, "gap_eV": {"r²SCAN+rVV10": 4.7, "HSE06-D3(BJ)": 6.05}, "dipole_e_Å": 0.22}, {"state": "saddle 2", "is": "a saddle", "energy_eV": 1.11, "lengths_Å": {"Si85–F149": 1.56, "O78–S148": 2.8, "F149–S148": 3.23, "Si85–O78": 2.95}, "angles_deg": {"S148–F149–Si85": 105, "O78–Si85–F149": 75, "F149–S148–O78": 59, "Si85–O78–S148": 86}, "bonded_neighbours_Å": {"O78": "Si66 1.60", "Si85": "F145 1.55, F149 1.56, F146 1.57, F144 1.58", "S148": "F152 1.55, F150 1.56, F151 1.57", "F149": "Si85 1.56"}, "bader_charges_e": {"O78": -1.51, "Si85": 3.29, "S148": 2.6, "F149": -0.83}, "gap_eV": {"r²SCAN+rVV10": 3.67, "HSE06-D3(BJ)": 4.87}, "dipole_e_Å": 0.51}, {"state": "the path's end", "is": "a minimum", "energy_eV": 0.29, "lengths_Å": {"Si85–F149": 1.56, "O78–S148": 1.88, "F149–S148": 3.67, "Si85–O78": 4.38}, "bonded_neighbours_Å": {"O78": "Si66 1.64, S148 1.88", "Si85": "F146 1.55, F149 1.56, F144 1.57, F145 1.57", "S148": "F151 1.57, F152 1.58, F150 1.64, O78 1.88", "F149": "Si85 1.56"}, "bader_charges_e": {"O78": -1.35, "Si85": 3.29, "S148": 2.46, "F149": -0.82}, "gap_eV": {"r²SCAN+rVV10": 4.93, "HSE06-D3(BJ)": 6.19}, "dipole_e_Å": 0.12}, {"state": "the surface after the step", "is": "a minimum", "lengths_Å": {"O78–S148": 1.7}, "bonded_neighbours_Å": {"O78": "Si66 1.66, S148 1.70", "S148": "F151 1.56, F152 1.57, F150 1.71, O78 1.70"}, "bader_charges_e": {"O78": -1.37, "S148": 2.49}, "gap_eV": {"r²SCAN+rVV10": 4.77, "HSE06-D3(BJ)": 6.2}, "band_edges_from_the_vacuum_eV": {"r²SCAN+rVV10": {"highest_filled": -7.88, "lowest_empty": -3.12}, "HSE06-D3(BJ)": {"highest_filled": -8.81, "lowest_empty": -2.62}}, "dipole_e_Å": 0.16}, {"state": "the leaving gas", "is": "a molecule of SiF₄", "lengths_Å": {"Si85–F149": 1.56}, "bonded_neighbours_Å": {"Si85": "F149 1.56, F146 1.56, F144 1.56, F145 1.56", "F149": "Si85 1.56"}, "bader_charges_e": {"Si85": 3.3, "F149": -0.82}, "homo_lumo_gap_eV": {"r²SCAN+rVV10": 10.52, "HSE06-D3(BJ)": 11.53}}]}, "structures": {"about": "Positions in Å of the reacting groups and the atoms that hold them, with the vacuum along +z. The minima and saddles are r²SCAN+rVV10's. The slab is periodic in its plane, so two bonded atoms may be printed a cell apart.", "the path's start": "Si66 4.15 0.94 12.50; O78 3.82 -0.03 13.75; Si85 3.02 -0.83 14.86; F144 4.00 -0.98 16.11; F145 2.72 -2.33 14.51; F146 1.79 -0.05 15.48; S148 2.98 3.09 17.93; F149 3.57 1.63 17.33; F150 2.28 4.40 18.67; F151 1.55 2.44 17.88; F152 3.46 2.62 19.34", "saddle 1": "Si66 4.18 1.00 12.54; O78 3.91 0.38 13.98; Si85 3.42 -0.63 15.26; F144 3.16 -1.57 16.57; F145 3.62 -1.94 14.35; F146 1.94 0.08 15.36; S148 3.72 2.50 16.72; F149 4.41 0.30 16.27; F150 3.39 3.98 17.03; F151 2.74 1.92 17.78; F152 4.97 2.46 17.64", "saddle 2": "Si66 4.25 0.98 12.68; O78 4.07 0.30 14.12; Si85 2.66 -1.58 15.90; F144 1.96 -2.66 16.80; F145 3.23 -2.32 14.66; F146 1.58 -0.50 15.58; S148 3.77 2.19 16.16; F149 3.80 -0.97 16.79; F150 3.62 3.50 17.00; F151 2.68 1.44 17.01; F152 4.93 1.58 16.98", "the path's end": "Si66 4.20 1.02 12.58; O78 3.77 0.17 13.91; Si85 2.51 -2.56 17.10; F144 2.74 -3.91 17.86; F145 3.59 -2.44 15.96; F146 1.07 -2.52 16.50; S148 3.45 1.11 15.51; F149 2.71 -1.39 18.10; F150 3.11 1.70 17.00; F151 2.22 0.14 15.66; F152 4.52 0.16 16.18"}, "notes_on_the_results": {"doubts": ["At saddle 2 none of the step's own bonds is clearly forming or breaking: each is either well beyond a bond's length or little changed by the unstable mode, in which F152 moves most. So it's either a very loose saddle or that of another motion on the way, such as a group's turning. Values that rest on it are this path's, and a better path may lie lower."]}, "run_times": ["search for the lowest product with the learned potential PET-MAD and D3(BJ), 2 runs (147 to 152 atoms): 887 to 991 s each on 16 vCPUs (AMD EPYC).", "relaxations with the learned potential PET-MAD and D3(BJ) (147 atoms): 961 s on 8 vCPUs (AMD EPYC).", "search for the step's paths with the learned potential PET-MAD and D3(BJ), 2 runs (152 atoms): 14,972 to 21,949 s each on 16 vCPUs (AMD EPYC).", "starts for a second search with the learned potential PET-MAD and D3(BJ), 2 runs (152 atoms): 723 to 790 s each on 8 vCPUs (AMD EPYC).", "searches for saddles and their ends with a learned potential, and not DFT, 2 runs (152 atoms): 193 to 223 s each on one shared H100.", "single points on a second search's paths with the learned potential PET-MAD and D3(BJ), 2 runs (152 atoms): 482 to 503 s each on 4 vCPUs (AMD EPYC).", "first guesses at the step's saddles with the learned potential PET-MAD and D3(BJ) (152 atoms): 779 s on 16 vCPUs (AMD EPYC).", "relaxations with a learned potential, and not DFT (147 atoms): 43 s on one shared H100.", "checks of the proposed structures with the learned potential PET-MAD and D3(BJ) (152 atoms): 47 s on 8 vCPUs (Intel Xeon).", "single points of a molecule or a capped cluster in HSE06-D3(BJ), ωB97M-V, r²SCAN+rVV10, in a triple-zeta basis, in PySCF, 4 runs (5 to 15 atoms): 32 to 123 s each on 8 vCPUs (AMD EPYC, Intel Xeon).", "single points of a molecule or a capped cluster in HSE06-D3(BJ), ωB97M-V, r²SCAN+rVV10, in a triple-zeta basis, in PySCF, 5 runs (20 atoms): 148 to 204 s each on 16 vCPUs (AMD EPYC, Intel Xeon)."]}